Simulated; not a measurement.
{"formula": "CdB12H12", "space_group": "Cc", "property": "spin–orbit splittings at the band edges", "method": {"name": "r²SCAN with spin–orbit coupling", "program": "dft", "known_error": "In our tests on 11 semiconductors with no atom heavier than tellurium, r²SCAN's split-off energies were typically 5% under the measured ones (in Carrier and Wei, arXiv:cond-mat/0403409), while its gaps are usually too narrow, and its spin splittings have had only one test against measurement (Sakano et al., arXiv:1205.3005)."}, "notes": ["The bands, and so the gap, were made self-consistent with spin–orbit coupling, with no atom moved.", "Coordinates of k are in the reciprocal axes of the conventional cell.", "The remaining notes are on the crystal's structure and ground state.", "The gap in r²SCAN+rVV10 is typically 20 to 30% too narrow, by our tests."], "caution": "The crystal's structure or ground state is in some doubt; see the notes after the results.", "values": {"r²SCAN_gap_without_the_coupling_eV": 3.8, "r²SCAN_gap_with_the_coupling_eV": 3.8, "valence_top_at": "Γ", "conduction_bottom_at": "zone-boundary point k = (0.5, 0.5, −0.5)", "valence_spin_splitting_meV": 0, "valence_spin_splitting_coefficient_α_eV_Å": "under 0.05", "conduction_spin_splitting_meV": 0, "conduction_spin_splitting_coefficient_α_eV_Å": "under 0.05"}, "structure": {"cell": {"a": 6.687, "b": 12.199, "c": 10.856, "beta": 94.26}, "sites": [["Cd", "4a", 0.034, 0.1598, -0.0347], ["B", "4a", 0.0317, 0.1486, 0.6598], ["B", "4a", 0.0745, 0.0378, 0.5606], ["B", "4a", 0.0862, 0.2726, 0.5845], ["B", "4a", 0.165, 0.2353, 0.4377], ["B", "4a", 0.1614, 0.0918, 0.4212], ["B", "4a", 0.2386, 0.1532, 0.5668], ["B", "4a", 0.2583, 0.3338, 0.9451], ["B", "4a", 0.3253, 0.4164, 0.0767], ["B", "4a", 0.3343, 0.2721, 0.0898], ["B", "4a", 0.419, 0.2169, 0.9501], ["B", "4a", 0.4069, 0.451, 0.9279], ["B", "4a", 0.4635, 0.3284, 0.8498], ["H", "4a", 0.0623, 0.1384, 0.7696], ["H", "4a", 0.0888, 0.3331, 0.8982], ["H", "4a", 0.1344, 0.0477, 0.1082], ["H", "4a", 0.1464, 0.3516, 0.6391], ["H", "4a", 0.2194, 0.2251, 0.1514], ["H", "4a", 0.2065, 0.47, 0.1258], ["H", "4a", 0.2745, 0.2892, 0.3762], ["H", "4a", 0.2757, 0.0446, 0.3609], ["H", "4a", 0.3682, 0.1286, 0.9096], ["H", "4a", 0.3346, 0.4734, 0.3693], ["H", "4a", 0.406, 0.1477, 0.6117], ["H", "4a", 0.4393, 0.3199, 0.7412]], "relaxed_in": "r²SCAN+rVV10", "starting_structure": "a guess, made by putting other elements into another crystal's structure, and relaxing or resizing it with learned potentials"}, "ground_state": {"method": "r²SCAN+rVV10", "program": "dft", "energy_above_hull_meV_per_atom": 0, "magnetic_order": "none"}, "notes_on_the_results": {"notes": ["Without the coupling, neither edge is a threefold level that lies clear of the other bands, so no split-off energy is given.", "Spins at the valence edge: the band's two branches lie within 1 meV of each other. Near Γ they have no splitting that is linear in k, or one with a coefficient under 0.05 eV Å. The fit gives about 0.015, which is too small to be resolved here.", "Spins at the conduction edge: the band's two branches lie within 1 meV of each other. Near the zone-boundary point k = (0.5, 0.5, −0.5) they have no splitting that is linear in k, or one with a coefficient under 0.05 eV Å.", "The remaining notes are on the crystal's structure and ground state.", "The crystal's relaxation moved far from the starting structure.", "The crystal's strongest bonds, judged by their lengths, formed layers before its relaxation, and now form a three-dimensional network."]}, "run_times": {"this_property": ["r²SCAN single point, 2 runs (50 atoms): 8 s (24 k-points) and 11 s (96 k-points) on 16 vCPUs.", "r²SCAN single point with band energies, 2 runs (50 atoms, 24 k-points): 20 s (bands at 28 k-points) and 21 s (bands at 67 k-points) on 16 vCPUs (Intel Xeon).", "r²SCAN+SOC single point with band energies (50 atoms, 24 k-points, with a search for the band edges over many further k-points): 43 s on 16 vCPUs (AMD EPYC).", "Together these used 27 vCPU-minutes."]}}